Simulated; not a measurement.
{"material": "amorphous Ca₄₀Si₃₈Al₂₂ oxide", "nominal_atomic_percent": {"Al": 8.84, "Ca": 16.06, "O": 59.84, "Si": 15.26}, "how_its_cells_were_made": "The learned potential PET-MAD-S 1.6 cooled 6 melts of about 99 atoms (starting temperature 3700 to 4200 K) at 82 to 91 K/ps, with its pressure corrected to DFT's, to 45% of their starting temperature, and then to 300 K in a few ps. VASP, in r²SCAN+rVV10 without spin, then relaxed each glass's atoms and volume at 0 K. Springs kept the hot anions from pairing. So fast a quench leaves more disorder than a real glass has, and the composition may really crystallise or unmix.", "cell": "Number 5 of 6. One cell's values scatter about the glass's.", "atoms_in_the_cell": {"Al": 8, "Ca": 16, "O": 58, "Si": 15}, "structure": {"method": "A learned potential's quench, last relaxed in r²SCAN+rVV10 by our DFT code.", "cubic_cell_side_angstrom": 11.097, "positions_angstrom": {"Al": [[6.91, 1.16, 8.37], [6.99, 4.17, 1.52], [10.28, 1.08, 5.4], [5.85, 8.04, 7.9], [7.54, 10.84, 5.46], [0.98, 7.55, 7.26], [0.85, 1.34, 2.67], [8.74, 4.12, 4.25]], "Ca": [[8.54, 1.07, 2.4], [2.68, 8.92, 10.02], [0.93, 3.04, 0.33], [6.52, 3.91, 9.33], [2.21, 4.43, 8.81], [4.37, 1.81, 6.74], [1.41, 6.89, 1.87], [1.29, 9.85, 4.27], [5.6, 3.03, 3.9], [9.79, 7.45, 5.07], [1.04, 1.18, 7.89], [3.5, 1.41, 9.82], [4.85, 8.49, 4.94], [4.52, 7.37, 1.95], [9.47, 5.2, 0.51], [10.84, 11.03, 11.06]], "O": [[5.25, 3.87, 1.73], [8.81, 9.02, 10.42], [6.75, 0.52, 6.78], [7.77, 3.82, 0.05], [4.83, 9.21, 7.16], [8.2, 3.58, 5.8], [10.11, 7.55, 0.96], [7.48, 5.9, 1.72], [3.25, 5.59, 1.6], [8.42, 8.08, 2.97], [9.64, 10.13, 1.78], [10.48, 8.26, 7.21], [6.03, 7.1, 3.56], [1.56, 5.26, 4.01], [10.66, 1.6, 1.51], [7.42, 8.62, 8.27], [0.37, 8.82, 10.18], [10.44, 3.79, 4.06], [4.46, 5.23, 8.3], [9.78, 6.64, 9.66], [2.99, 9.83, 5.57], [1.86, 11.03, 2.2], [11.07, 4.42, 9.92], [4.34, 10.17, 2.71], [8.72, 0.8, 4.67], [2.74, 8.67, 1.28], [2.33, 8.49, 7.79], [10.98, 8.29, 3.26], [4.54, 1.18, 4.49], [5.09, 7.63, 9.43], [5.74, 6.73, 6.68], [9.44, 4.68, 7.82], [0.16, 4.93, 1.81], [3.28, 5.98, 6.03], [7.74, 3.46, 2.97], [5.13, 4.07, 5.96], [8.08, 2.52, 8.28], [5.06, 5.37, 10.79], [5.47, 2.05, 8.8], [8.66, 9.47, 5.88], [3.19, 3.49, 10.96], [8.41, 5.87, 4.21], [1.08, 7.29, 5.53], [6.28, 1.06, 2.58], [2.77, 6.5, 9.95], [3.05, 10.97, 8.07], [1.12, 1.28, 10.07], [10.28, 2.25, 6.75], [0.44, 0.89, 4.26], [1.58, 2.94, 2.72], [2.63, 2.63, 7.8], [10.94, 10.73, 6.33], [7.23, 11.03, 9.61], [0.66, 5.98, 7.95], [9.37, 10.41, 8.35], [3.04, 7.43, 3.78], [6.28, 10.21, 4.4], [3.58, 10.76, 0.12]], "Si": [[7.51, 6.72, 3.12], [4.29, 6.26, 9.63], [8.07, 9.76, 9.17], [2.29, 6.46, 4.82], [4.73, 5.45, 6.64], [10.11, 8.05, 10.46], [9.0, 3.21, 7.14], [4.06, 4.49, 0.78], [9.77, 8.63, 2.23], [5.34, 0.16, 3.52], [9.84, 9.72, 6.96], [0.64, 4.18, 3.18], [10.5, 5.41, 8.79], [3.27, 9.69, 7.13], [3.14, 10.24, 1.55]]}}, "density": {"method": "The volume that VASP's r²SCAN+rVV10 gave after the learned potential's quench.", "known_error": "It was 4% from the measured density (root mean square) in 45 oxide glasses and dense films.", "g_per_cm3": 2.68}, "thermal_conductivity": {"method": "Calculated by the harmonic theory of Allen and Feldman, in r²SCAN+rVV10 without spin, by our plane-wave PAW DFT code. That relaxed the cell's atoms again at its volume, to 0.003 eV/Å, and found its force constants by perturbation theory, at 500 eV and Γ. They were interpolated to 4×4×4 wavevectors, with the long-ranged forces of the Born charges. A mode's diffusivity sums its couplings to the others by the heat flux, and we gave that sum's delta function a Gaussian's standard deviation of 1.3 meV, which is four spacings of the lower half of the modes. The modes have Bose–Einstein statistics, and the structure is frozen at every temperature. Anharmonicity, the long free paths of sound waves, any electrons' heat and a film's interfaces are left out.", "known_error": "It usually reads low, and it failed its check on films. For about 55 bulk oxide glasses at room temperature, it gave a median 0.8 of the measured value, and 0.65 to 1.1 for eight in ten. About a quarter of those were measured as diffusivities, which we multiplied by our own heat capacities. For 19 oxide and nitride films the median was 0.8 too, but that range was 0.5 to 1.6, and it predicted the changes between one laboratory's films no better than assuming none. In–Zn and In–Ga–Zn oxides read 0.45 to 0.75, and no oxide of Hf or Zr could be checked. Other temperatures are nearly unchecked, and the cold values can be much lower still, as Si₃N₄'s was at 100 K.", "at_300_k_w_per_m_k": 0.835, "along_x_y_and_z_at_300_k_w_per_m_k": [0.829, 0.827, 0.85], "by_temperature_w_per_m_k": {"100 K": 0.446, "150 K": 0.607, "200 K": 0.712, "250 K": 0.784, "300 K": 0.835, "400 K": 0.902, "500 K": 0.942, "600 K": 0.967}}, "dielectric_response": {"method": "Perturbation theory in r²SCAN+rVV10 by our DFT code, on a shifted 2×2×2 mesh, with the ions' part from the harmonic modes at Γ. One soft mode can dominate that part in a cell.", "known_error": "These weren't themselves checked against measurements. In 356 oxide cells both constants were a median 2% above those of a method in VASP, whose static constant erred by about 25% against measured oxides. That one was 1.6 to 1.8 times too high for five of nine films with much La or Zr, and only 0.4 to 0.6 of the four highest measured constants, those of Nb₂O₅, SrTa₂O₆, LaLuO₃ and a bismuth borate.", "electronic_dielectric_constant": 2.59, "static_dielectric_constant": 8.22, "mean_born_charges_e": {"Al": 2.58, "Ca": 2.3, "O": -1.78, "Si": 3.04}}, "run_times": ["r²SCAN+rVV10 relaxation, perturbation theory with a field and Allen–Feldman sums in our DFT code (97 atoms): 465 s on 16 vCPUs (AMD EPYC)."]}